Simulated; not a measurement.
{"formula": "CaEu2SbO6", "space_group": "P2_1/c", "property": "magnetic moments under pressure", "method": {"name": "r²SCAN, from cells of slightly less and more volume with the shape and atoms relaxed, at 0 K", "program": "dft", "known_error": "In our tests of r²SCAN on three strongly magnetic metals, the net moment's fall with pressure was within 12% of the measured one in two of them, but three times too small in YFe₂, and in 29 crystals whose d ln m/d ln V was 1 or more, another meta-GGA found no magnetic order in half, and typically differed by a factor of two in the rest."}, "notes": ["The values leave out spin–orbit coupling.", "The remaining notes are on the crystal's structure and ground state.", "r²SCAN can make the volume of a compound of divalent Eu 5% too small. It also binds trivalent Eu too weakly, by about 0.6 eV for each Eu atom beyond its usual error, in our test against measurement.", "r²SCAN can choose the wrong magnetic order in a metal."], "caution": "The crystal's structure or ground state is in some doubt; see the notes after the results.", "values": {"log_moment_slope_with_log_volume": 0.02, "hydrostatic_bulk_modulus_GPa": 138}, "structure": {"cell": {"a": 5.675, "b": 5.908, "c": 9.959, "beta": 124.93}, "sites": [["Ca", "2a", 0, 0, 0], ["Eu", "4e", 0.2615, 0.0537, 0.7475], ["Sb", "2d", 0.5, 0, 0.5], ["O", "4e", 0.1601, 0.0469, 0.2699], ["O", "4e", 0.2655, 0.6806, 0.0509], ["O", "4e", 0.3888, 0.2191, 0.0637]], "relaxed_in": "r²SCAN", "starting_structure": "a guess, made by putting other elements into another crystal's structure, and relaxing or resizing it with learned potentials"}, "ground_state": {"method": "r²SCAN", "program": "dft", "energy_above_hull_meV_per_atom": 0, "magnetic_order": "antiferromagnetic", "kind_of_order_is_decided_in_this_method": false}, "notes_on_the_results": {"notes": ["With 2% less and more volume (steps of 0.02 in ln V), and the shape and atoms relaxed, in the same magnetic order, the pressure changes by +2.90 and −2.64 GPa, which is a bulk modulus of 138 GPa. Each 1% of volume changes a by 0.31%, b by 0.30% and c by 0.35%, and the angles too.", "The integral of the spin density's size, which is 1.33 μB per atom, changes by −0.04% when squeezed and by +0.04% when stretched, so d ln m/d ln V is 0.02.", "The remaining notes are on the crystal's structure and ground state.", "Its Eu has a moment of about 6 μB, which marks it as trivalent, or nearly so. The real trivalent ion has no moment in its ground state, since its orbital moment, which is left out here, cancels its spin. r²SCAN also puts its one empty majority-spin 4f level at or just above the Fermi level, which closes any real gap or makes it far too narrow.", "The magnetic order is undecided, since the lowest states are too close to rank with confidence.", "r²SCAN puts europium's filled 4f states too high, which often closes a gap. In that functional the crystal's electrons nearly fill whole bands, so the real one may well be a semiconductor."]}, "run_times": {"this_property": ["r²SCAN relaxation in a fixed cell, 7 runs (20 atoms, 336 k-points, spin-polarised): from 70 s (1 step) to 8.4 min (4 steps) on 16 vCPUs, summing to 36 min."]}}